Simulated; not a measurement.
{"formula": "SrCrCoP2", "space_group": "I-4m2", "property": "plasma frequency and Fermi velocity", "method": {"name": "r²SCAN", "program": "The DFT code and BoltzTraP2 26.3.1", "known_error": "In our tests on 28 metals, its plasma frequencies missed the measured ones by 13% in the median and were mostly too high, most of all in the magnets Fe and FeSn, at 1.7 and 2.6 times the measured."}, "notes": ["BoltzTraP2 interpolated the bands from 126 irreducible k-points. The sums over the Fermi surface are at 300 K, without spin–orbit coupling. The plasma frequency is Drude's, unscreened. All electrons are taken to have one mean free path λ, which isn't calculated. Correlations that make electrons heavier are left out.", "These are the figures of the magnetic order that is given, and can change much with that order.", "The remaining notes are on the crystal's structure and ground state.", "r²SCAN can give a metal moments that are too large, or that the real one lacks, and can choose the wrong order."], "caution": "The crystal's structure or ground state is in some doubt; see the notes after the results.", "values": {"plasma_frequency_eV": 2.57, "rms_fermi_velocity_1e5_m_per_s": 3.35, "resistivity_times_mean_free_path_1e-16_ohm_m2": 26.9, "lowest_plasma_frequency_eV": 2.09, "highest_plasma_frequency_eV": 2.78, "resistivity_times_mean_free_path_along_best_axis_1e-16_ohm_m2": 24.5, "resistivity_times_mean_free_path_along_worst_axis_1e-16_ohm_m2": 33.4}, "structure": {"cell": {"a": 3.877, "c": 11.736}, "sites": [["Sr", "2a", 0, 0, 0], ["Cr", "2c", 0, 0.5, 0.25], ["Co", "2d", 0, 0.5, 0.75], ["P", "4e", 0, 0, 0.352]], "relaxed_in": "r²SCAN", "starting_structure": "a calculated one from the Alexandria database"}, "ground_state": {"method": "r²SCAN", "program": "dft", "energy_above_hull_meV_per_atom": 0, "magnetic_order": "antiferromagnetic", "kind_of_order_is_decided_in_this_method": false}, "notes_on_the_results": {"notes": ["The plasma frequency is 2.78 eV in the ab plane and 2.09 along c, with a root mean square of 2.57. On their own k-mesh, these sums have 0.40 states per eV and atom at the Fermi level.", "The resistivity times λ is 24.5 × 10⁻¹⁶ Ω m² in the ab plane and 33.4 along c, with a harmonic mean of 26.9.", "The remaining notes are on the crystal's structure and ground state.", "The magnetic order is undecided, since the lowest states are too close to rank with confidence."]}, "run_times": {"this_property": ["r²SCAN single point with band energies, 3 runs (10 atoms, 486 k-points, spin-polarised): from 17 s (bands at 56 k-points) to 51 s (bands at 320 k-points) on 16 vCPUs (AMD EPYC), summing to 92 s.", "BoltzTraP2, band interpolation and Boltzmann transport, 2 runs (10 atoms, 16 bands): 5 s (56 irreducible k-points) and 5 s (126 irreducible k-points) on 4 vCPUs (Intel Xeon).", "Together these used 25 vCPU-minutes."]}}